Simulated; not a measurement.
{"formula": "Ba6RhPdAu", "space_group": "P-31c", "property": "Mössbauer parameters", "of": {"nucleus": "197Au"}, "method": {"name": "r²SCAN", "program": "dft", "known_error": "Those of linear gold(I) were 11 to 38% too small, and those of square-planar gold(III) up to 1.9 mm/s off, most of all where the measured one is near zero."}, "notes": ["Spin–orbit coupling is left out, which can move the gradients at and beside Au. In our tests it moved some heavy elements' by next to nothing, and Bi's in Bi₂Se₃ by over half.", "The line was fitted to shifts from −1.47 to +2.45 mm/s, so one outside that range may be further off."], "structure": {"cell": {"a": 7.839, "c": 15.147}, "sites": [["Ba", "12i", 0.0105, 0.3469, 0.1341], ["Rh", "2c", "1/3", "2/3", 0.25], ["Pd", "2d", "2/3", "1/3", 0.25], ["Au", "2b", 0, 0, 0]], "relaxed_in": "r²SCAN", "starting_structure": "a calculated one from the Alexandria database"}, "values": {"sites": {"Au": {"isomer_shift_mm_per_s": null, "quadrupole_splitting_mm_per_s": -0.21, "Vzz_1e21_V_per_m2": -2.01, "asymmetry": 0, "Vzz_axis": "along c"}}}, "ground_state": {"method": "r²SCAN", "program": "dft", "energy_above_hull_meV_per_atom": 10, "magnetic_order": "none", "kind_of_order_is_decided_in_this_method": false}, "notes_on_the_results": {"notes": ["The parameters are for atoms at rest. Velocities are for the γ ray of 77.3 keV. The splitting has the sign of eQVzz, for the ground level's tabulated quadrupole moment Q of +547 mb (Stone, IAEA, INDC(NDS)-0833, 2021).", "At Au the isomer shift comes out as +8.27 mm/s.", "By Löwdin's projections in the DFT code, Au's d orbitals hold 9.73 electrons, and dxy + dx²−y² − (dxz + dyz)/2 − dz² is +0.01, with z along the axis of Vzz. These counts move charge from anions to cations, so they compare only between sites with like neighbours, and to about 0.03 electron. A positive imbalance makes Vzz more positive, but uneven p orbitals, which aren't counted, often outweigh it.", "The isomer shift is against a source in Pt, from the density at the nucleus by a straight line that is fitted to the measured shifts of 12 sites. It misses those by nearly a fifth of their range, so the shift isn't given as a value."]}, "run_times": {"this_property": ["r²SCAN single point with electric field gradients (18 atoms, 320 k-points): 2.0 min on 4 vCPUs (Intel Xeon).", "r²SCAN single point with electric field gradients on a coarser k-mesh as a check (18 atoms, 150 k-points): 2.0 min on 4 vCPUs (Intel Xeon).", "r²SCAN single point (18 atoms, 150 k-points): 34 s on 16 vCPUs (AMD EPYC).", "Together these used 25 vCPU-minutes."]}}